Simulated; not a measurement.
{"formula": "Be5Te3Se2", "space_group": "I-4m2", "property": "Bader charges", "method": {"name": "r²SCAN, with Bader's analysis of the density", "program": "our DFT code", "known_error": "In our tests on over 100 crystals, our DFT code's and VASP's mean charges of an element differed by 0.01 e in the median, and by about 0.3 e at most, in perchlorates, where our DFT code's match a calculation with all the electrons."}, "notes": ["Sites are numbered by element in the order of the structure's list, and are given only where an element's atoms differ by 0.05 e or more.", "A Bader charge is not an oxidation state: in a salt it's usually smaller, and in an alloy it also counts how the atoms share the space.", "Our own script averages the atoms' charges, and gives any maximum of the density on a bond between two like atoms of a non-metal or metalloid to those atoms.", "The values leave out spin–orbit coupling.", "The remaining notes are on the crystal's structure and ground state.", "The gap in r²SCAN is typically 20 to 30% too narrow, by our tests.", "With spin–orbit coupling a gap in r²SCAN is usually too narrow, so it needn't be nearer the real one than the gap without."], "values": {"mean_charges_e": {"Be": 1.59, "Te": -1.55, "Se": -1.63}, "charges_of_unlike_sites_e": {"Be1": 1.63, "Be2": 1.55, "Be3": 1.59}, "mean_basin_volumes_Å3": {"Be": 2.7, "Te": 40.5, "Se": 34.3}}, "structure": {"cell": {"a": 3.871, "c": 27.198}, "sites": [["Be", "2a", 0, 0, 0], ["Be", "4e", 0, 0, 0.1968], ["Be", "4e", 0, 0, 0.4098], ["Te", "2c", 0, 0.5, 0.25], ["Te", "4f", 0, 0.5, 0.6437], ["Se", "4f", 0, 0.5, 0.0451]], "relaxed_in": "r²SCAN", "starting_structure": "a calculated one, made by putting other elements into a structure from the Materials Project or the Crystallography Open Database and relaxing it with the learned potential PET-OMat"}, "ground_state": {"method": "r²SCAN", "program": "our DFT code", "energy_above_hull_meV_per_atom": 34, "magnetic_order": "none"}, "run_times": {"this_property": ["Our DFT code, r²SCAN single point with Bader charges (10 atoms, 200 k-points): 22 s on 4 vCPUs (Intel Xeon)."]}}